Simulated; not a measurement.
{"formula": "SrSiO3", "space_group": "C2/c", "property": "Seebeck coefficient against doping and temperature", "of": {"carriers": "holes"}, "method": {"name": "Boltzmann equation at a constant relaxation time, on HSE06's bands with spin–orbit coupling, as our own script fitted them to its levels and r²SCAN's", "program": "The DFT code and BoltzTraP2 26.3.1", "known_error": "In our only tests with gaps over 1 eV in r²SCAN, on three oxides and TiCoSb, whose gaps reach 2.2 eV, it fell short of all 14 measured coefficients, typically by a third. Our checks add no k-points between the lines that a note describes, so a value can occasionally be off by several times what they show, above all where many bands cross near an edge, as in a supercell."}, "notes": ["Each mass is that of one parabolic band with as many holes and the same conductivity or Seebeck coefficient.", "The values without an axis are for grains of all orientations side by side. In so low a symmetry the axes are the conductivity's principal ones, which are found anew at each doping and temperature.", "While one sign of carrier conducts, the coefficient depends on how the relaxation time changes with energy, and not on its length. The second set of values has scattering in proportion to the density of states, which in doped crystals missed measurements by more, nearly always falling short, and sometimes had the wrong sign.", "The highest power factor is sought among the dopings of 10¹⁷ to 10²¹ per cm³ that give the coefficient the carriers' own sign, and leave the Fermi level within 0.5 eV of the gap.", "Doping only moves the Fermi level in the static crystal's bands, which is crude at 10²¹ per cm³. Phonon drag and polarons are left out, and whether the crystal can be so doped or so heated isn't calculated.", "The remaining notes are on the crystal's structure and ground state.", "The gap in r²SCAN is typically 20 to 30% too narrow, by our tests."], "caution": "Some of these results are doubtful; see the notes after them.", "structure": {"cell": {"a": 12.346, "b": 7.152, "c": 10.892, "beta": 111.61}, "sites": [["Sr", "4c", 0.25, 0.25, 0], ["Sr", "8f", 0.0869, 0.2404, 0.4991], ["Si", "4e", 0, 0.8316, 0.25], ["Si", "8f", 0.1239, 0.4579, 0.2463], ["O", "4e", 0, 0.3686, 0.25], ["O", "8f", 0.0472, 0.0654, 0.8892], ["O", "8f", 0.1067, 0.3105, 0.7482], ["O", "8f", 0.127, 0.4079, 0.105], ["O", "8f", 0.2224, 0.4059, 0.3846]], "relaxed_in": "r²SCAN", "starting_structure": "a measured one from the Crystallography Open Database"}, "values": {"net_doping_per_cm3": [1e+18, 1e+19, 1e+20, 1e+21], "seebeck_coefficient_microvolt_per_K": {"300 K": [767, 569, 370, 172], "600 K": [821, 622, 424, 226], "900 K": [850, 652, 453, 254]}, "seebeck_coefficient_with_scattering_by_density_of_states_microvolt_per_K": {"300 K": [749, 550, 354, 166], "600 K": [818, 620, 422, 225], "900 K": [851, 652, 454, 256]}, "seebeck_coefficient_by_axis_microvolt_per_K": {"best conducting": {"300 K": [772, 573, 375, 178], "600 K": [null, null, null, null], "900 K": [null, null, null, null]}, "second": {"300 K": [753, 554, 356, 159], "600 K": [null, null, null, null], "900 K": [null, null, null, null]}, "third": {"300 K": [756, 558, 359, 157], "600 K": [807, 609, 410, 212], "900 K": [849, 650, 452, 255]}}, "conductivity_over_relaxation_time_1e18_per_ohm_m_s": {"300 K": [0.0034, 0.034, 0.34, 3.0], "600 K": [null, null, null, null], "900 K": [null, null, null, null]}, "conductivity_over_relaxation_time_by_axis_1e18_per_ohm_m_s": {"best conducting": {"300 K": [0.0074, 0.074, 0.73, 6.7], "600 K": [null, null, null, null], "900 K": [null, null, null, null]}, "second": {"300 K": [0.0015, 0.015, 0.15, 1.3], "600 K": [null, null, null, null], "900 K": [null, null, null, null]}, "third": {"300 K": [0.0013, 0.013, 0.13, 1.2], "600 K": [0.00082, 0.0082, 0.081, 0.74], "900 K": [0.00062, 0.0062, 0.062, 0.58]}}, "fermi_level_below_the_valence_band_top_eV": {"300 K": [-0.18, -0.12, -0.06, 0.01], "600 K": [-0.41, -0.29, -0.17, -0.04], "900 K": [-0.65, -0.47, -0.29, -0.1]}, "conductivity_mass_in_electron_masses": {"300 K": [8.3, 8.3, 8.4, 9.3], "600 K": [null, null, null, null], "900 K": [null, null, null, null]}, "seebeck_mass_in_electron_masses": {"300 K": [8.3, 8.3, 8.2, 7.5], "600 K": [6.3, 6.3, 6.3, 6.0], "900 K": [5.3, 5.3, 5.2, 5.0]}, "highest_power_factor_over_relaxation_time_1e10_W_per_m_K2_s": {"300 K": 9.1, "600 K": null, "900 K": null}, "doping_at_that_power_factor_per_cm3": {"300 K": 8e+20, "600 K": null, "900 K": null}, "seebeck_coefficient_at_that_power_factor_microvolt_per_K": {"300 K": 189, "600 K": null, "900 K": null}, "gap_of_these_bands_eV": 6.42}, "ground_state": {"method": "r²SCAN", "program": "dft", "energy_above_hull_meV_per_atom": 0, "magnetic_order": "none"}, "notes_on_the_results": {"notes": ["The holes are so heavy that they may hop rather than move in bands, which the calculation assumes.", "The bands are r²SCAN's, corrected by a fit to HSE06's own levels at 36 k-points. Near the edges the fit misses a point that is left out of it by about 1 meV, on average.", "The bands have a gap of 6.42 eV, against a gap of 5.33 eV in r²SCAN with spin–orbit coupling.", "Within 0.3 eV of their top, the valence bands have maxima at a point near k = (0.07, 0, 0.31) (2 valleys), at a point near k = (0.3, 0.33, −0.28) (4 valleys, 0.20 eV lower) and at a point near k = (0.4, 0.13, −0.36) (2 valleys, 0.28 eV lower). Here k is in the reciprocal axes of the conventional cell. Valleys with a barrier of under 15 meV between them count as one. Where two bands cross, the interpolation can make the crossing look like a valley.", "The sums count the calculated bands' states within 1.2 eV of the band edges, with BoltzTraP2's limit on the Fermi function's argument (fd._FD_XMAX) set to 60. For the second set, our script finds the mean squared velocity at each energy in bins of 0.005 meV, on up to eight randomly shifted k-meshes.", "BoltzTraP2 interpolated the bands from 394 k-points that symmetry leaves distinct, and misses further points near the edges by about 1 meV. The crystal's lattice planes lie up to 10.1 Å apart, so each k-point near a band edge was put on a line of 12 across the zone, at right angles to those planes. As a check, the sums were repeated with lines of half as many, and with a Fourier series that is smoother from one line to the next, each time with other random shifts. That changes the given tables of Seebeck coefficients and conductivities by 5% or less, with a coefficient's size taken as at least 86 μV/K and at most 500. Any that it changes by over 5%, or doesn't give, is null, as is an axis's coefficient wherever its conductivity is. So is any mass or power factor that rests on one, or itself changes by over 10%, or whose best doping isn't settled."]}, "run_times": {"this_property": ["r²SCAN+SOC single point with band energies, 10 runs (30 atoms, 24 k-points): from 20 s (bands at 6 k-points) to 3.7 min (bands at 67 k-points) on 16 vCPUs, summing to 15 min.", "Gaussian-process model of a hybrid's correction to the bands, 3 runs: 1 to 2 s each on 4 vCPUs (AMD EPYC), summing to 4 s.", "HSE06+SOC single point with band energies, 5 runs (30 atoms, 15 k-points, bands at 6 k-points, light settings): 94 s to 1.8 min each on 32 vCPUs (AMD EPYC), summing to 8.5 min.", "BoltzTraP2, band interpolation and Boltzmann transport, 3 runs (30 atoms, 21 bands): from 22 s (259 irreducible k-points) to 25 s (394 irreducible k-points) on 4 vCPUs (AMD EPYC), summing to 71 s.", "BoltzTraP2, band interpolation and search for valleys (30 atoms, 21 bands, 131 irreducible k-points): 3 s on 4 vCPUs (AMD EPYC).", "Together these used 8.5 vCPU-hours."]}}